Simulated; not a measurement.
{"formula": "AlV3O9", "space_group": "C2/c", "property": "point defect", "of": {"defect": "Mo on V's site", "site": ["V", "8f", 0.1248, 0.1031, 0.1823]}, "method": {"name": "DD-RSH-CAM supercell at one k-point, with the atoms held where r²SCAN left them after a search in PBEsol, and corrected for its size", "program": "Our DFT code for the hybrid's energies, with VASP 6.6.1 for the search and the defect's orbitals, our DFT code for the band gap and the permittivities, and pydefect 0.10.1 for the correction", "known_error": "Seventeen donors' levels were 0.19 eV from measured ones on average, but the six deeper than 0.1 eV were 0.4 off and the worst 1.7. Those checks against measurement, and any on this hybrid's levels in the notes, took its energies from VASP, and weren't repeated with our DFT code's, which are used here."}, "notes": ["Charges from +1 to −1 were calculated, in a supercell of 78 atoms whose images lie 9.8 Å apart. There, at one mean-value k-point, away from Γ, VASP relaxed eleven defect structures with PBEsol, and then, with r²SCAN, the best at each charge that the defect held. A relaxation stops, often at its first step in the second functional, once it is predicted to gain under 4 meV more in the first or 8 meV in the second, and that gain is counted. One that runs out of steps may have up to 50 meV left. The size correction (after Kumagai and Oba) uses a static permittivity of 8.2 to 9.3 by axis. Of two sites it is on the one that is lowest at a charge of +1, by 0.09 eV in PBEsol. Its other charges were started only there, and on another site its levels may differ.", "Only the nearest neighbours are listed, so longer bonds may be left out.", "The remaining notes are on the crystal's structure and ground state.", "In our tests on thirteen oxides of pentavalent V, the gap in r²SCAN was from 13% narrower than the measured one to 30% wider, and more often wider."], "caution": "Some of these results are doubtful; see the notes after them.", "values": {"host_band_gap_eV": 5.76, "stable_charges": [1, 0], "further_charges_may_be_stable": true, "transition_levels": [{"charges": "+1/0", "above_valence_band_eV": 3.71, "below_conduction_band_eV": 2.05}]}, "structure": {"cell": {"a": 13.834, "b": 6.854, "c": 9.838, "beta": 125.85}, "sites": [["Al", "4c", 0.25, 0.25, 0], ["V", "4e", 0, 0.4858, 0.25], ["V", "8f", 0.1248, 0.1031, 0.1823], ["O", "4a", 0, 0, 0], ["O", "8f", 0.0734, 0.3337, 0.1939], ["O", "8f", 0.1033, 0.3762, 0.9076], ["O", "8f", 0.1693, 0.0355, 0.8476], ["O", "8f", 0.2333, 0.1294, 0.1586]], "relaxed_in": "r²SCAN", "starting_structure": "a calculated one from the Alexandria database"}, "ground_state": {"method": "r²SCAN", "program": "our DFT code", "energy_above_hull_meV_per_atom": 7, "magnetic_order": "none"}, "notes_on_the_results": {"notes": ["VASP then ran DD-RSH-CAM on three of the defect's structures and on the perfect cell, with the atoms held. Those are the states that were stable in r²SCAN or might become so, with any other spin that lay lowest in PBEsol but that neither of the two could hold, and the hybrid hasn't tested any other charge. The valence-band top is the perfect cell's highest level, moved by r²SCAN's step from its k-point to the true top, and the gap of 5.8 eV is DD-RSH-CAM's by our DFT code. DD-RSH-CAM's share of exact exchange falls from 100% at short range to 27% at long range, which is the inverse of the crystal's electronic permittivity, and is half way between at 0.4 Å. Where a band edge is made of d levels whose shell isn't full, DD-RSH-CAM's gap can be far too wide: by 1 to 3 eV in the monoxides from MnO to NiO (Liu et al., 2020, J. Phys.: Condens. Matter 32, 015502). In our tests it is 0.7 eV too wide in TiO₂, whose shell is empty, and in LiCoO₂, whose cobalt has no moment, it is 6.5 eV where HSE06 gives 4.2. Our DFT code then ran each of VASP's DD-RSH-CAM supercells again, with its own PAW files, starting from VASP's spins, and sought no other spin. The hybrid's energies and forces, the potentials for its size corrections and the perfect cell's levels are all our DFT code's. VASP's runs give only the shapes and heights of the defect's orbitals, which decide whether a state counts, and the atoms' shares of the spin.", "As the Fermi level rises through the gap, the defect's charge goes from +1 to 0. (+1/0) lies 3.71 eV above the valence-band top and 2.05 eV below the conduction-band bottom. No negative state was found to be stable in the gap.", "At a charge of +1, it has 4 O at 1.72 to 1.80 Å, where V had 4 O at 1.66 to 1.76 Å. At a charge of 0, with one unpaired electron and 72% of the atoms' spin on one V, it has 4 O at 1.74 to 1.83 Å, where V had 4 O at 1.66 to 1.76 Å.", "At a charge of 0, DD-RSH-CAM leaves a force of 4.5 eV/Å, net of any in the perfect cell, on an atom, so that state might gain up to some tenths of an eV by relaxing.", "Where Mo has a partly filled d or f shell, its levels are less sure, since its structures and spins come from semilocal functionals, and a hybrid too can misplace such a shell. At a charge of −1 the extra electrons spread widely from each of the search's usual starting structures that settled in PBEsol, whose conduction band lies too low. So four distorted starting structures were relaxed again at a k-point where that band lies 0.11 eV higher. None gave a settled structure with those electrons localised in the gap. A DX centre isn't ruled out."]}, "run_times": {"this_property": ["Our DFT code, r²SCAN DFPT permittivity and Born charges with their ground state (26 atoms, 45 k-points, further k-points of its own for the field's response): 22 s on 16 vCPUs (AMD EPYC).", "Our DFT code, RPA@r²SCAN dielectric matrix at one q-point with its ground state (26 atoms, 3 k-points, 1,577 empty bands, 150 eV screening cutoff): 48 s on 16 vCPUs (AMD EPYC).", "Our DFT code, DD-RSH-CAM single point (26 atoms, 30 k-points): 3.1 min on 16 vCPUs (AMD EPYC).", "Our DFT code, DD-RSH-CAM's screened stand-in single point with band energies (26 atoms, 30 k-points, bands at 2 k-points): 3.5 min on 16 vCPUs (AMD EPYC).", "Our DFT code, r²SCAN single point (26 atoms, 30 k-points): 6 s on 4 vCPUs (AMD EPYC 9R45).", "Our DFT code, HSE06 single point with band energies (26 atoms, 30 k-points, bands at 2 k-points): 2.6 min on 16 vCPUs (AMD EPYC).", "Our DFT code, r²SCAN single point with band energies (26 atoms, 60 k-points, bands at 4 k-points): 9 s on 16 vCPUs (AMD EPYC).", "Our DFT code, r²SCAN DFPT Γ-point phonons, permittivity and Born charges with their ground state (26 atoms, 45 k-points, further k-points of its own for the field's response): 61 s on 16 vCPUs (AMD EPYC).", "pydefect, finite-size charge corrections, 15 runs: 2 to 4 s each on 4 vCPUs, summing to 39 s.", "Our DFT code, DD-RSH-CAM single point of a supercell, 4 runs (78 atoms, 1 k-point): from 3.5 min to 25 min (spin-polarised) on 4 vCPUs (Intel Xeon), summing to 58 min.", "Its runs, timed or not, include those on the perfect crystal, and the semilocal search for the defect's structures."]}}